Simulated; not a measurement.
{"formula": "LaCu2PuO2Te2", "space_group": "P4mm", "property": "effective masses", "method": {"name": "r²SCAN without spin–orbit coupling or phonons, as the bare bands' conductivity masses, averaged over each edge's carriers at 300 K", "program": "The DFT code and BoltzTraP2 26.3.1", "known_error": "We have no test on magnets or on bands as narrow as its electrons', whose masses depend strongly on the functional, and whose real carriers often hop as small polarons."}, "notes": ["A carrier's mass is the harmonic mean over directions.", "The distance to the next band is the least at one k-point, among the states within 0.1 eV of the edge.", "The masses are averaged over magnetic domains.", "The moments are held in their order, which a real crystal may have lost at 300 K. Another order, even of nearly the same energy, can halve or double a heavy mass.", "Values are capped at 50 mₑ. A heavier mass is only rough, and the interpolation's noise can make it far too light.", "In reality an actinide's 5f bands are much changed by spin–orbit coupling and by correlation, which are left out, so the figures for any edge that is made of them are only a rough guide.", "The remaining notes are on the crystal's structure and ground state.", "A partly filled 5f shell has several states in r²SCAN, and a calculation can end in one that is up to 0.1 eV per atom above the lowest, with another gap and another ranking of the magnetic orders.", "r²SCAN puts the filled 5f levels of plutonium too high and the empty ones too low, so the real gap may be much wider than r²SCAN's.", "r²SCAN can choose the wrong magnetic order, or give one to a crystal that really has none."], "caution": "Some of these results are doubtful; see the notes after them.", "values": {"electron_mass_mₑ": 25, "electron_masses_by_direction_mₑ": {"in the ab plane": 17, "along c": "over 50"}, "electron_density_of_states_mass_mₑ": 18, "effective_density_of_conduction_states_at_300_K_per_cm3": 2e+21, "distance_to_the_next_conduction_band_of_its_spin_eV": 0.07, "hole_mass_mₑ": 0.94, "hole_masses_by_direction_mₑ": {"in the ab plane": 0.68, "along c": 3.9}, "hole_density_of_states_mass_mₑ": 2.6, "effective_density_of_valence_states_at_300_K_per_cm3": 1.1e+20, "distance_to_the_next_valence_band_of_its_spin_eV": 0.0}, "structure": {"cell": {"a": 4.134, "c": 9.368}, "sites": [["La", "1a", 0, 0, 0], ["Cu", "2c", 0.5, 0, 0.3746], ["Pu", "1b", 0.5, 0.5, 0.7497], ["O", "2c", 0.5, 0, 0.8685], ["Te", "1a", 0, 0, 0.5495], ["Te", "1b", 0.5, 0.5, 0.197]], "relaxed_in": "r²SCAN", "starting_structure": "a calculated one from the Open Quantum Materials Database"}, "ground_state": {"method": "r²SCAN", "program": "dft", "energy_above_hull_meV_per_atom": 32, "magnetic_order": "antiferromagnetic"}, "notes_on_the_results": {"notes": ["Electrons: 16.9 mₑ in the ab plane and 490 along c, with a harmonic mean of 25.0. Their density-of-states mass, with all bands and valleys, is 18.4 mₑ. At the edge's own wavevector, the next band of its spin lies 0.29 eV higher. Among the states within 0.1 eV of the edge, that vertical distance falls to about 0.07 eV.", "The gap of these bands, 0.48 eV, is well under HSE06's, 1.89, so their edges may be other states than the real ones, or have other shapes.", "The magnetic cell is twice as large as the crystal's primitive cell. That folds the bands, so the next band can be the same one, brought from another wavevector.", "The remaining notes are on the crystal's structure and ground state.", "The ground state's moments on plutonium are the spins alone, without the orbital moments that spin–orbit coupling brings. The real moments on plutonium, and their order, may be quite different, or they may vanish.", "In its magnetic order, a distortion strains the crystal by up to 0.2%, which is averaged out in the structure that is given."]}, "run_times": {"this_property": ["r²SCAN single point with band energies, 6 runs (16 atoms, 288 k-points, spin-polarised): from 4.0 min (bands at 40 k-points) to 16 min (bands at 320 k-points) on 16 vCPUs, summing to 58 min.", "BoltzTraP2, band interpolation and Boltzmann transport (16 atoms, 12 bands, 729 irreducible k-points): 21 s on 4 vCPUs (AMD EPYC).", "Together these used 15 vCPU-hours."]}}